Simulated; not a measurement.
{"formula": "Zr8Ge2C3N3", "space_group": "P-3m1", "property": "electric field gradients and quadrupole couplings", "method": {"name": "r²SCAN", "program": "dft", "known_error": "In our tests on 74 crystals, 83 quadrupole couplings of various elements lay typically 10% from the measured ones, and within 25% four times in five, though small ones can be far off."}, "notes": ["The gradients are for atoms at rest. Vzz is the tensor's principal value of largest size. A coupling is the size of eQVzz/h, for the isotope's tabulated quadrupole moment Q (Stone, IAEA, INDC(NDS)-0833, 2021). A site's number counts its element's sites in the structure's order."], "caution": "Some of these results are doubtful; see the notes after them.", "structure": {"cell": {"a": 3.305, "c": 24.309}, "sites": [["Zr", "2c", 0, 0, 0.1641], ["Zr", "2c", 0, 0, 0.3411], ["Zr", "2d", "1/3", "2/3", 0.0546], ["Zr", "2d", "1/3", "2/3", 0.4447], ["Ge", "2d", "1/3", "2/3", 0.2525], ["C", "1a", 0, 0, 0], ["C", "2d", "1/3", "2/3", 0.8856], ["N", "1b", 0, 0, 0.5], ["N", "2d", "1/3", "2/3", 0.6069]], "relaxed_in": "r²SCAN", "starting_structure": "a calculated one from the Open Quantum Materials Database"}, "values": {"sites": {"Zr1": {"Vzz_1e21_V_per_m2": 2.65, "asymmetry": 0.0, "isotope": "91Zr", "quadrupole_coupling_size_MHz": 11.3, "highest_NQR_line_MHz": 3.38}, "Zr2": {"Vzz_1e21_V_per_m2": 0.45, "asymmetry": 0.0, "isotope": "91Zr", "quadrupole_coupling_size_MHz": 1.91, "highest_NQR_line_MHz": 0.574}, "Zr3": {"Vzz_1e21_V_per_m2": 0.16, "asymmetry": 0.0, "isotope": "91Zr", "quadrupole_coupling_size_MHz": 0.667, "highest_NQR_line_MHz": 0.2}, "Zr4": {"Vzz_1e21_V_per_m2": 0.7, "asymmetry": 0.0, "isotope": "91Zr", "quadrupole_coupling_size_MHz": 2.98, "highest_NQR_line_MHz": 0.894}, "Ge": {"Vzz_1e21_V_per_m2": -20.3, "asymmetry": 0.0, "isotope": "73Ge", "quadrupole_coupling_size_MHz": 96.3, "highest_NQR_line_MHz": 16.1}, "C1": {"Vzz_1e21_V_per_m2": 0.51, "asymmetry": 0.0}, "C2": {"Vzz_1e21_V_per_m2": 0.33, "asymmetry": 0.0}, "N1": {"Vzz_1e21_V_per_m2": -0.6, "asymmetry": 0.0, "Vzz_axis": "along c", "isotope": "14N", "quadrupole_coupling_size_MHz": 0.296, "highest_NQR_line_MHz": 0.222}, "N2": {"Vzz_1e21_V_per_m2": -0.04}}}, "ground_state": {"method": "r²SCAN", "program": "dft", "energy_above_hull_meV_per_atom": 82, "magnetic_order": "none"}, "notes_on_the_results": {"notes": ["At N2, a coarser mesh of k-points changes the gradient by 19%.", "By Löwdin's projections, N1's p orbital along the axis of Vzz holds 1.44 electrons, and the two across it 1.42 each on average; N2's p orbital along the axis of Vzz holds 1.41 electrons, and the two across it 1.40 each on average. These counts move charge from anions to cations, so they compare only between sites with like neighbours, and to about 0.03 electron. In our tests an imbalance of under 0.2 electron followed the gradient poorly.", "At Zr1, Zr2, Zr3, Zr4, Ge, C1 and C2, a coarser mesh of k-points may change the gradient by up to a quarter, or by 0.04 × 10²¹ V/m² where it is small.", "At N2 the asymmetry comes out as 0.00, with Vzz along c, and 14N's coupling and highest NQR line as 0.018 and 0.013 MHz. Only Vzz is given as a value, and it shows only that the gradient is near zero, since in a metal so small a one may be mostly the k-mesh's noise."]}, "run_times": {"this_property": ["r²SCAN single point with electric field gradients, 2 runs (16 atoms): 6 s (450 k-points) and 21 s (900 k-points) on 16 vCPUs.", "r²SCAN single point (16 atoms, 450 k-points): 15 s on 16 vCPUs (Intel Xeon).", "Together these used 11 vCPU-minutes."]}}